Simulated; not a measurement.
{"formula": "Zn4SeS3", "space_group": "R3m", "property": "spin–orbit splittings at the band edges", "method": {"name": "r²SCAN with spin–orbit coupling", "program": "dft", "known_error": "In our tests on 11 semiconductors with no atom heavier than tellurium, r²SCAN's split-off energies were typically 5% under the measured ones (in Carrier and Wei, arXiv:cond-mat/0403409), while its gaps are usually too narrow, and its spin splittings have had only one test against measurement (Sakano et al., arXiv:1205.3005)."}, "notes": ["The bands, and so the gap, were made self-consistent with spin–orbit coupling, with no atom moved.", "The remaining notes are on the crystal's structure and ground state.", "The gap in r²SCAN is typically 20 to 30% too narrow, by our tests."], "structure": {"cell": {"a": 3.859, "c": 37.836}, "sites": [["Zn", "3a", 0, 0, 0], ["Zn", "3a", 0, 0, 0.2445], ["Zn", "3a", 0, 0, 0.4963], ["Zn", "3a", 0, 0, 0.748], ["Se", "3a", 0, 0, 0.3092], ["S", "3a", 0, 0, 0.0615], ["S", "3a", 0, 0, 0.558], ["S", "3a", 0, 0, 0.8097]], "relaxed_in": "r²SCAN", "starting_structure": "a calculated one from the Alexandria database"}, "values": {"r²SCAN_gap_without_the_coupling_eV": 2.14, "r²SCAN_gap_with_the_coupling_eV": 2.03, "valence_top_at": "Γ", "conduction_bottom_at": "Γ", "valence_spin_splitting_meV": 0, "valence_spin_splitting_coefficient_α_eV_Å": "under 0.05", "conduction_spin_splitting_meV": 0, "conduction_spin_splitting_coefficient_α_eV_Å": "under 0.05"}, "ground_state": {"method": "r²SCAN", "program": "dft", "energy_above_hull_meV_per_atom": 9, "magnetic_order": "none"}, "notes_on_the_results": {"notes": ["Without the coupling, neither edge is a threefold level that lies clear of the other bands, so no split-off energy is given.", "Spins at the valence edge: the band's two branches lie within 1 meV of each other. Near Γ they have no splitting that is linear in k, or one with a coefficient under 0.05 eV Å.", "Spins at the conduction edge: the band's two branches lie within 1 meV of each other. Near Γ they have no splitting that is linear in k, or one with a coefficient under 0.05 eV Å."]}, "run_times": {"this_property": ["r²SCAN+SOC single point with band energies (8 atoms, 100 k-points, with a search for the band edges over many further k-points): 49 s on 16 vCPUs (AMD EPYC)."]}}